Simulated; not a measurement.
{"formula": "Ce3In", "space_group": "Pm-3m", "property": "magnetic ground state among collinear orders", "method": {"name": "r²SCAN", "program": "dft", "known_error": "On compounds of Ce, Yb and the actinides in our tests, it told rightly whether a magnet has a net moment or is an antiferromagnet in 29 of 41, and gave moments to 30 of 43 that have no magnetic order."}, "notes": ["The moments are spins alone, and a site's is that within a sphere whose radius is about 0.4 of its atom's shortest bond.", "The polarisation is averaged over about 0.1 eV.", "r²SCAN leaves the 4f electron of trivalent Ce at the Fermi level, which can make an insulator a metal. A partly filled 4f shell has several states in r²SCAN, and a calculation can end in one that is up to 0.1 eV per atom above the lowest.", "r²SCAN can give a metal moments that are too large, or that the real one lacks, and can choose the wrong order.", "The moment on Ce is the spin alone, without the orbital moment, which opposes the spin and is usually larger."], "caution": "Some of these results are doubtful; see the notes after them.", "structure": {"cell": {"a": 4.897}, "sites": [["Ce", "3c", 0, 0.5, 0.5], ["In", "1a", 0, 0, 0]], "relaxed_in": "r²SCAN", "starting_structure": "a calculated one from the Materials Project"}, "values": {"magnetic_order": "ferromagnetic", "kind_of_order_is_decided_in_this_method": true, "net_moment_μB_per_formula_unit": 4.75, "magnetisation_T": 0.47, "site_moments_μB": {"Ce": 1.34, "In": -0.14}, "spin_polarisation_at_fermi_level_percent": 70, "list_of_orders": [{"order": "parallel spins", "energy_meV_per_magnetic_atom": 0}, {"order": "spins opposed in 1/4 of the Ce–Ce pairs at 3.46 Å", "energy_meV_per_magnetic_atom": 35}, {"order": "spins opposed in 1/3 of the Ce–Ce pairs at 3.46 Å", "energy_meV_per_magnetic_atom": 41}, {"order": "spins opposed in half of the Ce–Ce pairs at 3.46 Å (1.0 μB on Ce)", "energy_meV_per_magnetic_atom": 57}]}, "ground_state": {"method": "r²SCAN", "program": "dft", "energy_above_hull_meV_per_atom": 0}, "notes_on_the_results": {"notes": ["By their coarse meshes of k-points, the list's energies can be several meV off.", "This is the lowest state found from seven collinear starts. The list's distances and energies, per Ce, are from rougher runs with fewer k-points, on the structure relaxed from parallel spins. With the two compared states relaxed and with the full k-points, the best other state of short period lies 38 meV per Ce higher. An order that turns over less often, as with two layers up and two down, lies closer to parallel spins, at +35 meV per Ce in the rougher runs, but isn't counted as the best other state. The list leaves out further states, from +65 up."]}}